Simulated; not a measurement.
{"conductor": "Ta (bcc)", "boundary": "Σ57 (871)[-111] symmetric tilt boundary", "disorientation_deg": 13.2, "series": ["The resistance of grain boundaries in Ta (bcc): symmetric tilt about [-111]", "The resistance of the Σ57 (871)[-111] symmetric tilt boundary in cubic conductors"], "method": "Landauer transmission at zero bias between two semi-infinite perfect crystals, from plane-wave PAW DFT in our DFT code, in r²SCAN, PBEsol, LAK (the meta-GGA of Lebeda, Aschebrock and Kümmel) and PBEsol+SOC (with spin–orbit coupling), all on one structure. The junction's potential comes from a slab of 191 atoms, with about 15 Å or more of each crystal, k-points that span 38 Å or more, a Gaussian smearing of 0.1 eV and no search for lower electronic states. Each crystal's potential comes from a bulk run of its own. The plane waves fade out smoothly around 330 eV in r²SCAN, 300 eV in PBEsol, 570 eV in LAK and 300 eV in PBEsol+SOC. The conductance per area, G, is averaged over the electrons' energies at 300 K, with the atoms at rest, and is summed over 312 inequivalent k-points in r²SCAN, which the program refined. With G₁ and G₂ the perfect crystals' ballistic conductances, the specific resistance is 1/G − (1/G₁ + 1/G₂)/2, a formula that takes the arriving electrons' directions to be randomised. 1 fΩ m² is 10⁻¹⁵ Ω m². In r²SCAN, PBEsol, LAK and PBEsol+SOC we left out the program's second self-consistent run, at 300 K and on refined k-points.", "structure_found_by": "The clean boundary is flat, ordered and at 0 K. 8,247 trials on interatomic potentials, ranked by the learned potential PET-MAD, proposed its forms. r²SCAN relaxed the best in a periodic bicrystal, whose boundaries are about 18 Å apart, and this is the lowest that ended soundly, or the simplest that ties with it. It was then set between two perfect crystals at r²SCAN's lattice, which were held at the offset of that bicrystal's grains, and r²SCAN relaxed the 29 Å between them again, in a slab with about 7 Å or more of each.", "tests": "On 15 ordered grain boundaries in 11 conductors, 25 Å of each crystal in the slab changed the resistance by at most 0.5%. Relaxing a region about 10 Å thicker around each of those boundaries changed its resistance by at most 2%. As a second code, SIESTA with TBtrans repeated 200 of our smaller ordered boundaries in PBEsol, on the same structures and by the same formula. Of those, 95 had a guest, and 183 were drawn at random. It gave no result on 2 more. Our DFT code's whole resistance differed from SIESTA's by a median 1.3%, and by at most 20%.", "lab_check": "This method missed its lab check. As a share of what measured polycrystals show for each boundary crossed, which is itself uncertain by up to twofold, the median resistance of clean coincidence boundaries was about 90% in Al, 20% in Cu and 20% in Ni. Against less certain measurements it was about 50% in Au and 80% in Mo. Aluminium's coherent twin resisted 9 times as much as in its one measurement, in each of two programs. Earlier studies by this method missed too, as real boundaries in bulk metals resisted more than the calculated ones.", "results": {"r²SCAN": {"specific_resistance_fOhm_m2": 0.455, "conductance_per_fOhm_m2": 0.9629, "perfect_crystal's_ballistic_conductance_per_fOhm_m2": 1.71, "percent_of_channels_reflected": 43.8, "program's_estimate_of_the_k_sum's_error_in_the_conductance_percent": 0.8}, "PBEsol": {"specific_resistance_fOhm_m2": 0.428, "conductance_per_fOhm_m2": 1.004, "perfect_crystal's_ballistic_conductance_per_fOhm_m2": 1.76, "percent_of_channels_reflected": 43.0, "program's_estimate_of_the_k_sum's_error_in_the_conductance_percent": 0.8}, "LAK": {"specific_resistance_fOhm_m2": 0.486, "conductance_per_fOhm_m2": 0.91, "perfect_crystal's_ballistic_conductance_per_fOhm_m2": 1.63, "percent_of_channels_reflected": 44.2, "program's_estimate_of_the_k_sum's_error_in_the_conductance_percent": 0.8}, "PBEsol+SOC": {"specific_resistance_fOhm_m2": 0.437, "conductance_per_fOhm_m2": 0.9918, "perfect_crystal's_ballistic_conductance_per_fOhm_m2": 1.75, "percent_of_channels_reflected": 43.4, "program's_estimate_of_the_k_sum's_error_in_the_conductance_percent": 0.9}}, "range_across_methods_as_percent_of_their_mean": 12.8, "resistivity_that_one_such_boundary_across_a_line_every_10_nm_would_add_uOhm_cm": {"r²SCAN": 4.55, "PBEsol": 4.28, "LAK": 4.86, "PBEsol+SOC": 4.37}, "copper_calculated_likewise": {"boundary": "Σ5 (210)[001] symmetric tilt boundary", "specific_resistance_fOhm_m2": {"r²SCAN": 0.142, "PBEsol": 0.14, "LAK": 0.146}, "this_boundary's_over_that": {"r²SCAN": 3.2, "PBEsol": 3.1, "LAK": 3.3}}, "the_boundary": {"about": "In r²SCAN, for the clean boundary in the periodic bicrystal. A bond joins atoms within 3.99 Å. An atom is disturbed if its neighbours lie, as a root mean square, over a tenth of the shortest bond from their places in either grain. The grains are distorted even in their middles, so the bicrystal's two boundaries interact. ", "lattice_constants_A": [3.305, 3.305, 3.305], "energy_J_m2": 0.926, "excess_volume_A3_per_A2": 0.05, "repeat's_area_A2": 58.3, "the_boundary's_plane_is": "no mirror or glide plane", "disturbed_atoms_per_nm2": 22.3, "net_bonds_missing_per_nm2": 0.0, "shortest_distances_A": {"bicrystal": {"Ta–Ta": 2.61}, "bulk": {"Ta–Ta": 2.86}}}, "its_electrons": {"method": "r²SCAN", "percent_reflected_at_0.15_eV_below_the_Fermi_level_at_it_and_0.15_eV_above": [45, 44, 43], "least_and_most_Bader_charge_e": {"between_the_crystals": {"Ta": [-0.14, 0.09]}, "in_the_lower_crystal": {"Ta": -0.01}}}, "structure": {"repeat_in_the_plane_A": [[2.8621, 0.0, 0.0], [0.0, 20.3723, 0.0]], "lower_crystal": {"fills_the_heights_below_A": 2.937, "vectors_A": [[2.8621, 0.0, 0.0], [0.0, 20.3723, 0.0], [-0.954, 2.6806, 0.3095]], "atoms_A": [["Ta", 2.638, 20.058, 8.973]]}, "atoms_between_A": [["Ta", 0.731, 9.866, 3.102], ["Ta", 2.641, 12.537, 3.424], ["Ta", 1.675, 15.208, 3.716], ["Ta", 0.724, 17.895, 4.004], ["Ta", 2.635, 0.222, 4.308], ["Ta", 1.687, 2.922, 4.629], ["Ta", 0.735, 5.606, 4.956], ["Ta", 2.643, 8.272, 5.285], ["Ta", 1.684, 10.927, 5.61], ["Ta", 0.723, 13.583, 5.907], ["Ta", 2.625, 16.261, 6.172], ["Ta", 1.68, 18.966, 6.44], ["Ta", 0.737, 1.309, 6.751], ["Ta", 2.642, 4.013, 7.104], ["Ta", 1.683, 6.691, 7.459], ["Ta", 0.735, 9.339, 7.807], ["Ta", 2.641, 11.979, 8.13], ["Ta", 1.676, 14.633, 8.375], ["Ta", 0.73, 17.325, 8.596], ["Ta", 2.65, 20.047, 8.858], ["Ta", 1.696, 2.395, 9.209], ["Ta", 0.712, 5.094, 9.604], ["Ta", 2.617, 7.771, 9.989], ["Ta", 1.682, 10.396, 10.371], ["Ta", 0.746, 13.025, 10.633], ["Ta", 2.655, 15.686, 10.809], ["Ta", 1.716, 18.409, 10.982], ["Ta", 0.77, 0.77, 11.275], ["Ta", 2.625, 3.46, 11.703], ["Ta", 1.576, 6.122, 12.099], ["Ta", 0.697, 8.832, 12.549], ["Ta", 2.661, 11.459, 12.939], ["Ta", 1.744, 14.109, 13.09], ["Ta", 0.811, 16.803, 13.173], ["Ta", 2.713, 19.521, 13.338], ["Ta", 1.738, 1.852, 13.754], ["Ta", 0.57, 4.37, 14.276], ["Ta", 2.423, 7.034, 14.508], ["Ta", 1.68, 9.951, 15.225], ["Ta", 0.85, 12.668, 15.408], ["Ta", 1.806, 17.975, 15.493], ["Ta", 2.766, 15.319, 15.473], ["Ta", 0.93, 0.3, 15.738], ["Ta", 2.441, 2.607, 16.656], ["Ta", 1.425, 5.247, 16.738], ["Ta", 0.336, 7.959, 16.821], ["Ta", 2.709, 19.423, 17.773], ["Ta", 0.912, 16.716, 17.796], ["Ta", 1.885, 14.048, 17.826], ["Ta", 2.881, 11.389, 17.848], ["Ta", 1.404, 9.119, 18.904], ["Ta", 0.368, 3.784, 19.115], ["Ta", 2.295, 6.411, 19.084], ["Ta", 1.22, 1.076, 19.252], ["Ta", 1.877, 18.395, 20.011], ["Ta", 0.022, 15.663, 20.162], ["Ta", 1.048, 13.055, 20.317], ["Ta", 2.248, 10.592, 20.914], ["Ta", 0.323, 7.889, 21.29], ["Ta", 1.273, 5.18, 21.422], ["Ta", 2.185, 2.509, 21.55], ["Ta", 0.193, 20.218, 21.885], ["Ta", 1.025, 17.425, 22.356], ["Ta", 2.025, 14.74, 22.611], ["Ta", 0.246, 12.142, 22.992], ["Ta", 1.244, 9.465, 23.398], ["Ta", 2.186, 6.75, 23.652], ["Ta", 0.25, 4.052, 23.826], ["Ta", 1.175, 1.391, 24.061], ["Ta", 2.094, 19.122, 24.43], ["Ta", 0.154, 16.42, 24.788], ["Ta", 1.157, 13.742, 25.12], ["Ta", 2.159, 11.066, 25.492], ["Ta", 0.25, 8.362, 25.817], ["Ta", 1.184, 5.653, 26.055], ["Ta", 2.134, 2.979, 26.293], ["Ta", 0.216, 0.324, 26.599], ["Ta", 1.158, 18.041, 26.937], ["Ta", 2.113, 15.361, 27.267], ["Ta", 0.225, 12.678, 27.615], ["Ta", 1.185, 9.977, 27.951], ["Ta", 2.132, 7.273, 28.243], ["Ta", 0.219, 4.585, 28.51], ["Ta", 1.176, 1.918, 28.79], ["Ta", 2.129, 19.628, 29.114], ["Ta", 0.216, 16.959, 29.432], ["Ta", 1.172, 14.281, 29.758], ["Ta", 2.135, 11.593, 30.083], ["Ta", 0.223, 8.895, 30.398], ["Ta", 1.172, 6.201, 30.689], ["Ta", 2.126, 3.521, 30.981], ["Ta", 0.223, 0.852, 31.291], ["Ta", 1.176, 18.552, 31.604], ["Ta", 2.135, 15.876, 31.914], ["Ta", 0.22, 13.189, 32.238]], "upper_crystal": {"fills_the_heights_above_A": 32.388, "vectors_A": [[-2.8621, 0.0, 0.0], [0.0, -20.3723, 0.0], [0.954, -2.6806, 0.3095]], "atoms_A": [["Ta", 0.224, 0.314, 26.662]]}}, "run_times": ["r²SCAN relaxation between two leads, in our DFT code (141 atoms): 2,345 s on 32 vCPUs (Intel Xeon).", "r²SCAN transmission in our DFT code (191 atoms): 301 s on one H100.", "PBEsol transmission in our DFT code (191 atoms): 320 s on one H100.", "LAK transmission in our DFT code (191 atoms): 302 s on one H100.", "PBEsol+SOC transmission in our DFT code (191 atoms): 2,997 s on one H100."]}